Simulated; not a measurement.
{"formula": "Pd5Au7", "space_group": "C2/m", "property": "Mössbauer parameters", "of": {"nucleus": "197Au"}, "method": {"name": "r²SCAN", "program": "dft", "known_error": "Those of linear gold(I) were 11 to 38% too small, and those of square-planar gold(III) up to 1.9 mm/s off, most of all where the measured one is near zero."}, "notes": ["Spin–orbit coupling is left out, which can move the gradients at and beside Au. In our tests it moved some heavy elements' by next to nothing, and Bi's in Bi₂Se₃ by over half.", "Where the asymmetry is near 1, the signs and Vzz's axis say little."], "caution": "Some of these results are doubtful; see the notes after them.", "structure": {"cell": {"a": 14.673, "b": 2.861, "c": 10.606, "beta": 117.74}, "sites": [["Pd", "2a", 0, 0, 0], ["Pd", "4i", 0.1674, 0, 0.5009], ["Pd", "4i", 0.3064, 0, 0.2524], ["Au", "2d", 0, 0.5, 0.5], ["Au", "4i", 0.0286, 0, 0.7509], ["Au", "4i", 0.3328, 0, 0.9966], ["Au", "4i", 0.3584, 0, 0.7461]], "relaxed_in": "r²SCAN", "starting_structure": "a calculated one from the Alexandria database"}, "values": {"sites": {"Au1": {"isomer_shift_mm_per_s": null, "quadrupole_splitting_mm_per_s": 0.29, "Vzz_1e21_V_per_m2": 2.39, "asymmetry": 0.97}, "Au2": {"isomer_shift_mm_per_s": null, "quadrupole_splitting_mm_per_s": -0.15, "Vzz_1e21_V_per_m2": -1.42, "asymmetry": 0.39, "Vzz_axis": "at 31° to its shortest bond (to Pd)"}, "Au3": {"isomer_shift_mm_per_s": null, "quadrupole_splitting_mm_per_s": -0.04}, "Au4": {"isomer_shift_mm_per_s": null, "quadrupole_splitting_mm_per_s": -0.07}}}, "ground_state": {"method": "r²SCAN", "program": "dft", "energy_above_hull_meV_per_atom": 31, "magnetic_order": "none"}, "notes_on_the_results": {"notes": ["The parameters are for atoms at rest. Velocities are for the γ ray of 77.3 keV. The splitting has the sign of eQVzz, for the ground level's tabulated quadrupole moment Q of +547 mb (Stone, IAEA, INDC(NDS)-0833, 2021). A site's number counts its element's sites in the structure's order.", "At Au1 the isomer shift comes out as −0.05 mm/s.", "At Au1 the asymmetry is so near 1 that the quadrupole splitting and Vzz have no sign.", "At Au2 the isomer shift comes out as −0.45 mm/s.", "At Au3 the isomer shift comes out as −0.26 mm/s.", "At Au3, a coarser mesh of k-points changes the quadrupole splitting by 0.03 mm/s.", "So its gradient, in 10²¹ V/m², isn't given as a value: Vzz = −0.40 at 33° to its shortest bond (to Pd) and η = 0.51.", "At Au4 the isomer shift comes out as +0.08 mm/s.", "At Au4, a coarser mesh of k-points changes the quadrupole splitting by 0.02 mm/s.", "So its gradient, in 10²¹ V/m², isn't given as a value: Vzz = −0.58 at 21° to its shortest bond (to Pd) and η = 0.64.", "By Löwdin's projections in the DFT code, Au1's d orbitals hold 9.75 electrons, and dxy + dx²−y² − (dxz + dyz)/2 − dz² is −0.01, with z along the axis of Vzz; Au2's d orbitals hold 9.76 electrons, and dxy + dx²−y² − (dxz + dyz)/2 − dz² is 0.00, with z along the axis of Vzz; Au4's d orbitals hold 9.74 electrons, and dxy + dx²−y² − (dxz + dyz)/2 − dz² is 0.00, with z along the axis of Vzz. These counts move charge from anions to cations, so they compare only between sites with like neighbours, and to about 0.03 electron. A positive imbalance makes Vzz more positive, but uneven p orbitals, which aren't counted, often outweigh it.", "The isomer shift is against a source in Pt, from the density at the nucleus by a straight line that is fitted to the measured shifts of 12 sites. It misses those by nearly a fifth of their range, so the shift isn't given as a value."]}, "run_times": {"this_property": ["r²SCAN single point with electric field gradients (12 atoms, 960 k-points): 42 s on 16 vCPUs (Intel Xeon).", "r²SCAN single point with electric field gradients on a coarser k-mesh as a check (12 atoms, 432 k-points): 1.7 min on 4 vCPUs (Intel Xeon).", "r²SCAN single point (12 atoms, 480 k-points): 42 s on 16 vCPUs (Intel Xeon).", "Together these used 29 vCPU-minutes."]}}